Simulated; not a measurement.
{"formula": "C2H7GdO8S", "space_group": "P-1", "property": "refractive index and optical absorption", "method": {"name": "r²SCAN+rVV10 by independent particles, moved to HSE06's gap, without excitons, local fields, phonons or spin–orbit coupling", "program": "dft", "known_error": "We have no test on magnets, and in our tests on 54 other crystals with direct gaps over 1.2 eV, it missed the refractive index measured below the gap by 3% on average."}, "notes": ["In a magnet one shift for all transitions is crude, and those within an ion's own shell, which colour many such crystals, are missing. Local fields would lower the index and the absorption most for light polarised perpendicular to its layers. In our tests on four layered semiconductors, that index less the one within the layers was 0.2 to 0.6 too high, so a large birefringence may be half the real one, and a small one many times too small or of the wrong sign. r²SCAN+rVV10 misplaces the f levels of Gd, so the transitions from or to them are unreliable.", "The onsets share the error of HSE06's gap. In our tests on 19 crystals other than halides to which it gave over 6 eV, HSE06 missed the measured gap, mostly an edge of absorption, by 0.65 eV on average, and was usually too narrow.", "Coordinates of k are in the reciprocal axes of the conventional cell.", "The remaining notes are on the crystal's structure and ground state.", "The gap in r²SCAN+rVV10 is typically 20 to 30% too narrow, by our tests.", "r²SCAN+rVV10 can choose the wrong magnetic order, or give one to a crystal that really has none."], "caution": "The crystal's structure or ground state is in some doubt; see the notes after the results.", "values": {"refractive_index_at_long_wavelengths": 1.63, "electronic_permittivity": 2.65, "refractive_index_at_589_nm": 1.64, "refractive_index_at_589_nm_by_polarisation": {"at 36° from c": 1.6, "at 43° from a": 1.66, "at 12° from b": 1.66}, "birefringence_at_long_wavelengths": 0.061, "birefringence_at_589_nm": 0.064, "abbe_number": 77, "onset_of_direct_absorption_at_1_per_μm_eV": 6.86, "onset_above_band_gap_eV": 0.09, "onset_of_direct_absorption_at_10_per_μm_eV": 7.75, "direct_absorption_at_589_nm_per_μm": 0, "efficiency_of_an_ideal_solar_cell_0.5_μm_thick_by_direct_absorption_percent": 0.0}, "structure": {"cell": {"a": 6.693, "b": 6.812, "c": 8.557, "alpha": 111.68, "beta": 89.84, "gamma": 107.18}, "sites": [["Gd", "2i", 0.1185, 0.3524, 0.1323], ["H", "2i", 0.0724, 0.9794, 0.7109], ["H", "2i", 0.1155, 0.2038, 0.4268], ["H", "2i", 0.1759, 0.6812, 0.5069], ["H", "2i", 0.4036, 0.6842, 0.4486], ["H", "2i", 0.485, 0.1864, 0.2804], ["H", "2i", 0.4139, 1.0285, 0.8381], ["H", "2i", 0.4531, 0.9486, 0.3354], ["C", "2i", 0.2614, 0.8852, 0.1147], ["C", "2i", 0.4574, 0.0085, 0.2336], ["O", "2i", 0.0032, 0.1811, 0.3411], ["O", "2i", 0.1624, 0.5278, 0.7368], ["O", "2i", 0.1722, 0.6804, 0.0809], ["O", "2i", 0.1811, 0.9801, 0.0401], ["O", "2i", 0.21, 0.2594, 0.8457], ["O", "2i", 0.2524, 0.6254, 0.4119], ["O", "2i", 0.3166, 0.2498, 0.5743], ["O", "2i", 0.4885, 0.4487, 0.1681], ["S", "2i", 0.3005, 0.3986, 0.7473]], "relaxed_in": "r²SCAN+rVV10", "starting_structure": "a measured one from the Crystallography Open Database"}, "ground_state": {"method": "r²SCAN+rVV10", "program": "dft", "energy_above_hull_meV_per_atom": 31, "magnetic_order": "ferromagnetic", "kind_of_order_is_decided_in_this_method": false}, "notes_on_the_results": {"notes": ["Every transition is moved up by 2.00 eV, which makes the least direct gap 6.80 eV, as in HSE06. The band gap in HSE06 is 6.77 eV, and without phonons nothing is absorbed between the two.", "The transition across r²SCAN+rVV10's least direct gap, at a point near k = (0.35, −0.57, 0.46), is forbidden or nearly so: its Kane energy 2|p|²/m is under 0.01 eV. The first transition at that point whose mean Kane energy is 1 eV or more lies 1.79 eV higher.", "The polarisations' onsets lie close together: their spread, from where one reaches 1 per μm to where all do, is 0.04 eV.", "Up to 14 eV, the mean ε₂, smoothed, has peaks of 0.30 at 7.0 eV, 1.1 at 8.9 eV, 2.8 at 10.7 eV and 2.8 at 12.6 eV.", "The remaining notes are on the crystal's structure and ground state.", "The magnetic order is undecided, since the lowest states are too close to rank with confidence."]}, "run_times": {"this_property": ["HSE06 single point with band energies (38 atoms, 18 k-points, bands at 9 k-points, spin-polarised): 70 s on 16 vCPUs (AMD EPYC).", "r²SCAN+rVV10 single point with independent-particle optics, 2 runs (38 atoms, 120 k-points, spin-polarised): 2.2 min (1 k-point for the optics, 84 empty bands) and 15 min (112 empty bands) on 16 vCPUs (AMD EPYC).", "Together these used 5.0 vCPU-hours."]}}